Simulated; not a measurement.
{"formula": "HfNbZn4", "space_group": "F-43m", "property": "optical response and colour of a metal", "method": {"name": "r²SCAN", "program": "dft", "known_error": "In our tests on 21 metals, its reflectance near 633 nm missed the measured one by 4 percentage points in the median, but by 19 to 28 in copper, TiN and AuAl₂, and in an earlier test by 38 in VN."}, "notes": ["The spectrum is that of independent particles, without local fields or spin–orbit coupling. The free electrons' damping isn't calculated, but taken as 0.1 eV. The transitions between bands are smeared by 0.1 eV, and their lifetimes, which would smooth peaks and dips, are left out.", "A reflectance is a flat surface's at normal incidence, and the colour is that of its mirror reflection in daylight. They and ε are means over polarisations. The film is free-standing and has that mean ε, and the sunlight is AM1.5G. The sphere is far smaller than the wavelength, and a value for a range is a mean over photon energy. The dip is the lowest clear local minimum from 390 to 750 nm, and its place is only rough.", "These are the figures of the magnetic order that is given, and can change much with that order. The plasma energy and colour can be far off if the moments are false. Its magnetic order, with its orbitals, has less symmetry than the structure, and so adds to any difference between polarisations. Domains, or warmth, would average that part out.", "The lowest plasmon is taken as the first energy at which ε₁ rises through zero with an ε₂ under 2, or under 5 if that zero is sharp. The strongest peak of energy loss can lie far higher. Over 8 eV ε₁ often grazes zero, so the plasmon can be many eV wide, and another zero could have counted. Its energy hasn't been tested against measurement.", "The remaining notes are on the crystal's structure and ground state.", "r²SCAN can give a metal moments that are too large, or that the real one lacks, and can choose the wrong order."], "caution": "The crystal's structure or ground state is in some doubt; see the notes after the results.", "values": {"unscreened_plasma_energy_of_free_electrons_eV": 2.6, "lowest_plasmon_eV": 15.36, "interband_onset_eV": null, "reflectance_percent": {"450 nm": 45, "550 nm": 50, "633 nm": 50, "650 nm": 50}, "permittivity_at_633_nm": {"ε1": 1.9, "ε2": 18}, "dip_in_reflectance": {"wavelength_nm": 430, "reflectance_percent": 44}, "interband_ε2": {"0.5 eV": 70, "0.75 eV": 45, "1 eV": 44, "1.25 eV": 29, "1.5 eV": 28, "2 eV": 18, "3 eV": 14, "5 eV": 9.0}, "colour_CIELAB": {"L*": 76, "a*": -1, "b*": 4, "C*": 4}, "sunlight_absorbed_by_an_opaque_piece_percent": 44, "daylight_through_a_10_nm_film_percent": 26, "width_of_hyperbolic_range_eV": null, "absorption_of_a_small_sphere_in_water_um2_per_um3": {"400 to 700 nm": 15, "700 to 1350 nm": 5.1}, "mean_interband_ε2_from_800_to_2500_nm": 41}, "structure": {"cell": {"a": 7.184}, "sites": [["Hf", "4a", 0, 0, 0], ["Nb", "4c", 0.25, 0.25, 0.25], ["Zn", "16e", 0.6246, 0.6246, 0.6246]], "relaxed_in": "r²SCAN", "starting_structure": "a calculated one from the Alexandria database"}, "ground_state": {"method": "r²SCAN", "program": "dft", "energy_above_hull_meV_per_atom": 13, "magnetic_order": "antiferromagnetic"}, "notes_on_the_results": {"notes": ["The mean ε₁ first rises through zero at 0.23 eV, but with an ε₂ of 132 that is too damped to count as a plasmon. The lowest zero that is sharp, or has little loss, is the plasmon at 15.36 eV.", "Up to 8 eV, the mean ε₂ of the transitions between bands has a local peak of 12 at 6.5 eV. It is already over 1 at 0.3 eV, the lowest energy that is looked at, so no onset is given. A clear window, in which it stays under 1 just above the plasmon, is looked for only where the plasmon lies under 5 eV.", "At 633 nm, depending on the polarisation, the reflectance runs from 47 to 51%, a contrast of 4 points.", "The absorption of a small sphere of it in water has no strong, clear peak between 0.5 and 5 eV, but rises to 50 μm² per μm³ by 5 eV. The sphere's plasmon needs ε₁ near −3.5 and a small ε₂.", "From 4.13 eV to 4.68 eV, ε₁ is negative for one polarisation and positive for another, and that is the widest of several such stretches. But to count as hyperbolic it has to be larger in size than ε₂ in both, and no such range is 0.05 eV wide. Within that stretch it comes nearest at 4.52 eV, where ε is −0.64 + 9.7i at 45° from c and 1.3 + 11i at 55° from a.", "The order of its spins splits polarisations that the structure makes alike, so its contrast between polarisations and any hyperbolic range may owe something to that order, and aren't given as values.", "The remaining notes are on the crystal's structure and ground state.", "In its magnetic order, a distortion strains the crystal by up to 0.9% and shifts atoms by up to 0.02 Å, which is averaged out in the structure that is given."]}, "run_times": {"this_property": ["r²SCAN single point with independent-particle optics (12 atoms, 500 k-points, 167 bands, k·p interpolation between the k-points, spin-polarised): 86 s on 16 vCPUs (AMD EPYC)."]}}